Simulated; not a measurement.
{"formula": "Mo4Mn2Zn3C3", "space_group": "C2/c", "property": "plasma frequency and Fermi velocity", "method": {"name": "r²SCAN", "program": "The DFT code and BoltzTraP2 26.3.1", "known_error": "In our tests on 28 metals, its plasma frequencies missed the measured ones by 13% in the median and were mostly too high, most of all in the magnets Fe and FeSn, at 1.7 and 2.6 times the measured."}, "notes": ["BoltzTraP2 interpolated the bands from 4016 irreducible k-points. The sums over the Fermi surface are at 300 K, without spin–orbit coupling. The plasma frequency is Drude's, unscreened. All electrons are taken to have one mean free path λ, which isn't calculated. Correlations that make electrons heavier are left out.", "These are the figures of the magnetic order that is given, and can change much with that order.", "The remaining notes are on the crystal's structure and ground state.", "r²SCAN can give a metal moments that are too large, or that the real one lacks, and can choose the wrong order."], "structure": {"cell": {"a": 8.935, "b": 5.158, "c": 13.564, "beta": 102.91}, "sites": [["Mo", "8f", 0.1123, 0.0841, 0.0875], ["Mo", "8f", 0.2209, 0.0844, 0.4125], ["Mn", "8f", 0.0555, 0.4151, 0.9126], ["Zn", "4e", 0, 0.9044, 0.25], ["Zn", "8f", 0.1595, 0.4237, 0.2496], ["C", "4c", 0.25, 0.25, 0], ["C", "8f", 0.0815, 0.2552, 0.5001]], "relaxed_in": "r²SCAN", "starting_structure": "a calculated one from the Open Quantum Materials Database"}, "values": {"plasma_frequency_eV": 2.54, "rms_fermi_velocity_1e5_m_per_s": 2.53, "resistivity_times_mean_free_path_1e-16_ohm_m2": 20.9, "lowest_plasma_frequency_eV": 1.75, "highest_plasma_frequency_eV": 2.88, "resistivity_times_mean_free_path_along_best_axis_1e-16_ohm_m2": 16.6, "resistivity_times_mean_free_path_along_worst_axis_1e-16_ohm_m2": 40.2, "spin_polarisation_of_current_percent": -32}, "ground_state": {"method": "r²SCAN", "program": "dft", "energy_above_hull_meV_per_atom": 98, "magnetic_order": "ferromagnetic"}, "notes_on_the_results": {"notes": ["The plasma frequency is 2.88 eV at 5° from a, 2.83 along b and 1.75 at 5° from the normal to the ab plane, with a root mean square of 2.54.", "The resistivity times λ is 16.6 × 10⁻¹⁶ Ω m² at 5° from a, 17.1 along b and 40.2 at 5° from the normal to the ab plane, with a harmonic mean of 20.9.", "The mean plasma frequency is 1.48 eV for the majority spin and 2.06 eV for the minority spin, which add in squares. In these sums the two spins have 0.20 and 0.29 states per eV and atom, with root-mean-square velocities of 2.28 and 2.69 × 10⁵ m/s. With one relaxation time, the current's spin polarisation is 32%, in favour of the minority spin."]}, "run_times": {"this_property": ["r²SCAN single point with band energies, 22 runs (24 atoms, 300 k-points, spin-polarised): from 53 s (bands at 262 k-points) to 9.7 min (bands at 402 k-points) on 16 vCPUs, summing to 55 min.", "BoltzTraP2, band interpolation and Boltzmann transport, 4 runs (24 atoms): from 6 s (17 bands, 70 irreducible k-points) to 16 s (18 bands, 1,469 irreducible k-points) on 4 vCPUs (AMD EPYC), summing to 37 s.", "BoltzTraP2, band interpolation and Boltzmann transport (24 atoms, 18 bands, 4,016 irreducible k-points): 41 s on 32 vCPUs (Intel Xeon).", "Together these used 15 vCPU-hours."]}}